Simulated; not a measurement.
{"material": "La on ZnO(000-1)", "family": "contacts to zinc oxide and gallium oxide", "design": {"semiconductor": "ZnO", "face": "(000-1)", "contact": "La"}, "name": "La on ZnO(000-1)", "semiconductor": "ZnO", "semiconductor_face": "(000-1)", "contact": "La", "contact_structure": "fcc", "contact_space_group": "Fm-3m", "spin": "none, so any magnetic order is left out", "terminating_element": null, "segregated_element": null, "method": "Periodic cells of alternating semiconductor and contact, each with two interfaces and its own orientation of the contact, which takes the strain. The learned potential PET-MAD chose each cell's endings and arrangement. Our DFT code then relaxed all but the semiconductor's middle in r²SCAN (PAW, 480 eV). A barrier joins r²SCAN's Fermi level to the bulk's HSE06 band edges through the electrostatic potential in that middle, with spin–orbit coupling in the valence edge. It is the named face's, and the interface energy is the mean of that face's and the opposite one's. The interface energy is against the bulk semiconductor and the strained contact, whose strain energy is the learned potential's, at the chemical potentials given, which are in the middle of any range that is left free, and against the pure element for any added atoms. That with no reservoir has each cell at the potentials that favour it least, of those that the two crystals allow. A relaxation has settled once its forces are under 0.12 eV/Å and the next step promises under 0.03 eV, or once they are under 0.35 eV/Å and two steps have gained under 0.03 eV.", "check_against_measurements": {"summary": "This method failed its comparison with measurements on such contacts. Against published electron barriers of 28 contacts on ZnO and β-Ga₂O₃, it was 0.57 eV off (root mean square), and 0.28 eV too low on average. The difference between two contacts was 0.75 eV off, which is worse than the 0.25 eV of predicting none, as it makes barriers vary with the metal far more than measured ones do. Compounds and interface energies are unchecked. That comparison came before the search was made to favour stoichiometric faces, and a rerun of most of its cases was still worse than predicting none. The calculated gaps of ZnO and β-Ga₂O₃ are only 2.50 and 4.19 eV, against a measured 3.35 (as quoted in Allen's thesis, University of Canterbury, 2008) and 4.88 (as quoted by Mock et al., Physical Review B 96, 245205, 2017), so hole barriers are probably too low. So these values are this method's, and aren't known to be a real contact's.", "properties": {}}, "notes": ["on this polar face the barrier is rough, as the potential's slope in the semiconductor's middle is followed in a straight line to the face", "every interface is clean and at 0 K; the search lets the outer 3 to 4 Å of each crystal mix, which for a reactive metal can take up most or all of the contact, as that may be only 11 Å thick", "the search is short and can miss the lowest arrangement, and the barriers have no image lowering or band bending", "the k-mesh is shifted to leave out the zone's centre, so states at a band's very edge aren't sampled; a negative barrier means that the Fermi level lies in the band, and its size is rough", "VASP supplied the band edges' small steps from the k-mesh to the true extrema, and the spin–orbit shift", "in choosing the cells, any more or less O than a stoichiometric face has was priced at whichever end of the semiconductor's range of chemical potentials favours it least", "the search could add or remove outer atoms, so the element that meets the contact needn't be the one that usually ends this face"], "caution": "Some of these results are doubtful; see the notes after them.", "electron_barrier_eV": -0.58, "hole_barrier_eV": 3.08, "hse06_band_gap_eV": 2.5, "interface_energy_J_per_m2": -9.67, "interface_energy_with_no_reservoir_J_per_m2": -7.15, "values_are": "means over the cells", "cells_without_a_result": 0, "barrier_standard_error_eV": 0.27, "barrier_standard_error_is": "from the 0.27 eV by which such a contact's cells usually scatter", "chemical_potentials_against_the_elements_eV": {"Zn": -1.64, "O": -1.64, "La": 0.0}, "cells": [{"contact_face": "(111)", "contact_strains_percent": [0.1, 0.1], "area_angstrom2": 36.3, "formula": "La14O39Zn32", "electron_barrier_eV": -0.58, "hole_barrier_eV": 3.08, "interface_energy_J_per_m2": -9.67, "rough_electron_barrier_at_the_opposite_face_eV": 0.48, "depth_of_the_deepest_atom_whose_bonding_differs_from_the_bulks_angstrom": 5.3, "k_mesh": [6, 6, 1], "largest_force_eV_per_angstrom": 0.101, "relaxation_settled": true, "thickest_mixed_layer_angstrom": 6.2, "contact_atoms": 14, "contact_atoms_over_3.6_angstrom_from_the_semiconductors": 0, "structure_from_the_learned_potential": {"lattice_angstrom": [[6.478, 0.0, 0.0], [3.239, 5.61, 0.0], [-0.004, -0.144, 35.579]], "species": ["O", "O", "O", "O", "O", "O", "La", "La", "La", "O", "O", "O", "O", "Zn", "Zn", "Zn", "Zn", "Zn", "Zn", "Zn", "Zn", "O", "O", "O", "O", "Zn", "Zn", "Zn", "Zn", "O", "O", "O", "O", "Zn", "Zn", "Zn", "Zn", "O", "O", "O", "O", "Zn", "Zn", "Zn", "Zn", "O", "O", "O", "O", "Zn", "Zn", "Zn", "Zn", "O", "O", "O", "O", "Zn", "Zn", "Zn", "Zn", "O", "O", "O", "O", "La", "Zn", "O", "O", "La", "Zn", "Zn", "Zn", "O", "La", "La", "La", "O", "O", "La", "La", "La", "La", "La", "La"], "cartesian_positions_angstrom": [[4.857, 0.946, -14.695], [1.621, 2.815, -14.738], [4.857, 4.686, -14.727], [7.029, 4.693, -12.29], [7.0, 0.948, -12.288], [3.781, 2.796, -12.29], [4.853, 4.68, -10.825], [4.855, 0.942, -10.69], [1.615, 2.811, -10.68], [5.928, 2.855, -9.915], [2.737, 4.666, -9.92], [2.662, 0.912, -9.922], [1.617, 2.812, -7.759], [2.774, 4.492, -7.864], [6.06, 2.98, -7.862], [2.48, 0.961, -7.862], [4.849, 0.943, -7.281], [0.032, -0.057, -5.624], [1.619, 2.811, -5.57], [3.164, 0.011, -5.621], [4.898, 2.872, -5.625], [4.858, 0.941, -4.946], [6.509, 3.788, -4.919], [1.565, 0.95, -4.919], [3.26, 3.697, -4.92], [4.858, 0.935, -2.929], [6.478, 3.74, -2.929], [1.619, 0.935, -2.929], [3.239, 3.74, -2.929], [0.0, 0.0, -2.296], [1.619, 2.805, -2.296], [3.239, 0.0, -2.296], [4.858, 2.805, -2.296], [0.0, 0.0, -0.316], [1.619, 2.805, -0.316], [3.239, 0.0, -0.316], [4.858, 2.805, -0.316], [4.858, 0.935, 0.316], [6.478, 3.74, 0.316], [1.619, 0.935, 0.316], [3.239, 3.74, 0.316], [4.858, 0.935, 2.296], [6.478, 3.74, 2.296], [1.619, 0.935, 2.296], [3.239, 3.74, 2.296], [0.0, 0.0, 2.929], [1.619, 2.805, 2.929], [3.239, 0.0, 2.929], [4.858, 2.805, 2.929], [-0.031, -0.016, 4.861], [1.601, 2.825, 4.91], [3.26, -0.04, 4.902], [4.874, 2.811, 4.898], [4.866, 0.938, 5.561], [6.465, 3.728, 5.63], [1.607, 0.914, 5.429], [3.248, 3.747, 5.551], [1.539, 0.831, 7.332], [4.9, 0.93, 7.509], [3.269, 3.787, 7.493], [6.465, 3.711, 7.654], [1.665, 2.707, 8.027], [3.21, 0.043, 8.112], [4.79, 2.776, 8.391], [9.721, 5.615, 8.293], [2.926, 1.746, 9.799], [6.381, 0.262, 10.297], [7.944, 3.224, 10.928], [5.084, 5.598, 10.925], [5.858, 3.484, 11.514], [4.949, 0.387, 12.328], [2.519, 3.624, 12.524], [2.551, 0.812, 12.757], [5.967, 2.809, 13.852], [0.497, 0.885, 14.982], [3.851, 2.639, 14.985], [6.955, 4.483, 15.128], [1.681, 2.647, 15.928], [4.742, 4.604, 15.903], [1.613, 2.655, 18.348], [4.823, 4.552, 18.349], [4.88, 0.804, 18.495], [2.693, 4.531, 21.673], [2.683, 0.81, 21.672], [5.944, 2.682, 21.669]]}, "structure_relaxed_in_r2scan": {"lattice_angstrom": [[6.478, 0.0, 0.0], [3.239, 5.61, 0.0], [0.041, -0.167, 36.008]], "species": ["O", "O", "O", "O", "O", "O", "La", "La", "La", "O", "O", "O", "O", "Zn", "Zn", "Zn", "Zn", "Zn", "Zn", "Zn", "Zn", "O", "O", "O", "O", "Zn", "Zn", "Zn", "Zn", "O", "O", "O", "O", "Zn", "Zn", "Zn", "Zn", "O", "O", "O", "O", "Zn", "Zn", "Zn", "Zn", "O", "O", "O", "O", "Zn", "Zn", "Zn", "Zn", "O", "O", "O", "O", "Zn", "Zn", "Zn", "Zn", "O", "O", "O", "O", "La", "Zn", "O", "O", "La", "Zn", "Zn", "Zn", "O", "La", "La", "La", "O", "O", "La", "La", "La", "La", "La", "La"], "cartesian_positions_angstrom": [[4.852, 0.954, -15.167], [1.599, 3.096, -15.184], [4.612, 4.794, -15.182], [6.632, 5.065, -12.82], [6.947, 1.112, -12.92], [3.967, 2.815, -12.862], [4.851, 5.054, -11.046], [4.778, 1.298, -11.124], [1.63, 3.356, -9.43], [5.87, 3.104, -10.164], [2.57, 4.823, -11.088], [2.629, 1.329, -10.178], [1.977, 2.398, -7.5], [4.089, 4.988, -7.69], [5.039, 2.9, -8.24], [2.941, 0.795, -8.084], [5.29, 0.597, -7.57], [-0.03, -0.05, -5.479], [1.665, 2.71, -5.604], [3.23, -0.074, -5.595], [4.88, 2.803, -5.606], [4.804, 0.936, -4.892], [6.529, 3.678, -4.946], [1.632, 0.852, -4.878], [3.256, 3.664, -4.881], [4.858, 0.935, -2.929], [6.478, 3.74, -2.929], [1.619, 0.935, -2.929], [3.239, 3.74, -2.929], [0.0, 0.0, -2.296], [1.619, 2.805, -2.296], [3.239, 0.0, -2.296], [4.858, 2.805, -2.296], [0.0, 0.0, -0.316], [1.619, 2.805, -0.316], [3.239, 0.0, -0.316], [4.858, 2.805, -0.316], [4.858, 0.935, 0.316], [6.478, 3.74, 0.316], [1.619, 0.935, 0.316], [3.239, 3.74, 0.316], [4.858, 0.935, 2.296], [6.478, 3.74, 2.296], [1.619, 0.935, 2.296], [3.239, 3.74, 2.296], [0.0, 0.0, 2.929], [1.619, 2.805, 2.929], [3.239, 0.0, 2.929], [4.858, 2.805, 2.929], [-0.006, -0.02, 4.864], [1.615, 2.827, 4.909], [3.275, -0.036, 4.912], [4.89, 2.806, 4.903], [4.888, 0.931, 5.545], [6.482, 3.725, 5.616], [1.624, 0.921, 5.436], [3.26, 3.739, 5.546], [1.551, 0.856, 7.345], [4.951, 0.911, 7.503], [3.285, 3.777, 7.498], [6.469, 3.713, 7.658], [1.672, 2.733, 8.089], [3.243, 0.044, 8.052], [4.822, 2.755, 8.306], [9.763, 5.599, 8.287], [2.984, 1.7, 9.793], [6.493, -0.11, 10.365], [7.887, 2.476, 11.39], [5.263, 5.492, 10.888], [5.903, 3.446, 11.651], [4.767, 0.459, 12.358], [2.67, 3.842, 12.262], [2.094, 0.984, 12.691], [5.886, 2.951, 13.988], [0.282, 1.016, 15.297], [3.725, 2.839, 15.02], [6.849, 4.61, 15.213], [1.648, 2.723, 16.019], [4.703, 4.786, 16.028], [1.526, 2.903, 18.427], [4.671, 4.515, 18.447], [5.008, 0.96, 18.562], [2.62, 4.59, 22.252], [2.608, 0.915, 21.706], [5.913, 2.79, 21.785]]}}], "notes_on_the_results": {"notes": ["in cell 1 one or more of the contact's atoms have at least four O neighbours, as in their oxide, which the mixed layer's thickness can miss; the barrier is that of this reacted interface", "in cell 1 the two interfaces together hold much more O than the semiconductor's formula gives, as the search could add and remove atoms; a real contact with less O to draw on could have another barrier", "in cell 1 none of the contact's atoms is clear of the semiconductor's, so the Fermi level is the reacted layer's, which needn't be a metal", "at electron barriers under 0.37 eV the Fermi level is inside r²SCAN's own conduction band, whose electrons may hold the barrier up", "in its cell the two crystals have mixed, so the interface isn't abrupt: the barrier there is that of the mixed layer found, and not of the contact's own crystal and face, and the interface energy includes the heat of that reaction, as far as this thin cell and short search let it go", "the search could add or remove atoms at the chemical potentials given, as if from a reservoir, and the interface energy includes what that gained; had the two crystals been their only source, with pure elements left over, the same cells would give −7.15 J/m², or less if those elements reacted in turn"]}, "run_times": ["structure search with the learned potential PET-MAD (85 atoms): 570 s on 16 vCPUs (AMD EPYC).", "r²SCAN relaxation in our DFT code (85 atoms): 331 s on 16 vCPUs (Intel Xeon).", "r²SCAN single point in our DFT code (85 atoms): 452 s on 16 vCPUs (AMD EPYC)."]}